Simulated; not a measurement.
{"formula": "BaGeO3", "space_group": "C2/c", "property": "band gap under pressure", "method": {"name": "r²SCAN, from cells of slightly less and more volume with the shape and atoms relaxed, at 0 K", "program": "dft", "known_error": "In our tests of r²SCAN on nine mostly stiff crystals without moments, the gap's dE/d ln V was on average 1.0 eV from the measured one and its dE/dP 7 meV per GPa, though a soft crystal's error per GPa can be many times that."}, "notes": ["The remaining notes are on the crystal's structure and ground state.", "The gap in r²SCAN is typically 20 to 30% too narrow, by our tests."], "structure": {"cell": {"a": 13.221, "b": 7.651, "c": 11.681, "beta": 111.69}, "sites": [["Ba", "4c", 0.25, 0.25, 0], ["Ba", "8f", 0.0869, 0.2404, 0.4993], ["Ge", "4e", 0, 0.8319, 0.25], ["Ge", "8f", 0.1243, 0.4577, 0.2468], ["O", "4e", 0, 0.3635, 0.25], ["O", "8f", 0.0479, 0.069, 0.8919], ["O", "8f", 0.1093, 0.3078, 0.7484], ["O", "8f", 0.1253, 0.409, 0.1037], ["O", "8f", 0.2212, 0.4085, 0.3885]], "relaxed_in": "r²SCAN", "starting_structure": "a calculated one from the Alexandria database"}, "values": {"gap_slope_with_pressure_meV_per_GPa": 47.5, "gap_slope_with_log_volume_eV": -2.9, "least_direct_gap_slope_with_log_volume_eV": -3.14, "hydrostatic_bulk_modulus_GPa": 60.9}, "ground_state": {"method": "r²SCAN", "program": "dft", "energy_above_hull_meV_per_atom": 0, "band_gap_eV": 4.29, "magnetic_order": "none"}, "notes_on_the_results": {"notes": ["With 2% less and more volume (steps of 0.02 in ln V), and the shape and atoms relaxed, the pressure changes by +1.28 and −1.16 GPa, which is a bulk modulus of 60.9 GPa. Each 1% of volume changes a by 0.45%, b by 0.44% and c by 0.15%, and the angles too.", "The r²SCAN gap changes by +57 meV when squeezed and by −59 meV when stretched, so dE/d ln V is −2.90 eV and dE/dP is 47.5 meV per GPa.", "The least direct gap changes by +61 meV when squeezed and by −64 meV when stretched, so its dE/d ln V is −3.14 eV and its dE/dP is 51.5 meV per GPa."]}, "run_times": {"this_property": ["r²SCAN relaxation in a fixed cell, 7 runs (30 atoms, 75 k-points): from 18 s (2 steps) to 44 s (6 steps) on 16 vCPUs (AMD EPYC), summing to 3.7 min.", "r²SCAN single point with band energies, 3 runs (30 atoms, 18 k-points): from 11 s (bands at 15 k-points) to 19 s (bands at 45 k-points) on 16 vCPUs (AMD EPYC), summing to 48 s.", "Together these used 71 vCPU-minutes."]}}